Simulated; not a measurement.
{"formula": "C12H10O2S2", "space_group": "P2_1/c", "property": "orbital make-up of the electronic states", "method": {"name": "r²SCAN+rVV10, with Löwdin's projections of the states", "program": "our DFT code", "known_error": "In our tests on 61 crystals, our DFT code and VASP agreed within 0.05 eV on a centre and 1 point on a share nine times in ten, but another choice of orbitals often changes a share by 10 to 60% of itself, and typically moves a centre by 0.1 eV, or by 0.3 for an early metal's d and 0.7 for a metal's p."}, "notes": ["Our DFT code projects the states on free atoms' orbitals, made orthogonal by Löwdin's method, and our own script averages over energy, so counts and shares are approximate.", "A shell's centre is the mean energy of the middle 80% of its filled states, over all its element's atoms, and its marks are the means around their 10% and 90% points. Its count includes its share of the bonds, so a formally empty shell has one too.", "What a shell has below the lowest energy that is counted, as in the 2s bands of N, O and F, is left out, so its count can be short.", "Energies are from the valence-band top, and states are counted down to −12 eV. A shell may have gaps between its marks, so its centre is a mean and needn't be a level. Weight in a distant band can pull a mark far out, and the centre too.", "The shares of the highest filled and the lowest empty state are means over any states that are degenerate with them. Those within 0.3 eV can differ, since a flatter band nearby can outweigh that state.", "The rest of the states lies in shells that aren't named, such as most elements' outer s, or in no orbital, as between the atoms."], "caution": "The crystal's structure or ground state is in some doubt; see the notes after the results.", "structure": {"cell": {"a": 9.324, "b": 4.941, "c": 13.679, "beta": 122.14}, "sites": [["C", "4e", 0.0717, 0.0894, 0.006], ["C", "4e", 0.1532, 0.221, 0.6008], ["C", "4e", 0.2542, 0.5581, 0.2745], ["C", "4e", 0.2741, 0.0299, 0.6154], ["C", "4e", 0.3288, 0.6296, 0.2144], ["C", "4e", 0.3413, -0.004, 0.5386], ["H", "4e", 0.2386, 0.5322, 0.949], ["H", "4e", 0.2731, 0.6464, 0.3527], ["H", "4e", 0.4086, 0.1779, 0.5392], ["H", "4e", 0.4201, 0.7915, 0.2397], ["H", "4e", 0.4276, 0.6765, 0.0671], ["O", "4e", 0.1127, 0.0678, 0.9345], ["S", "4e", 0.1136, 0.1988, 0.7109]], "relaxed_in": "r²SCAN+rVV10", "starting_structure": "a measured one from the Crystallography Open Database"}, "values": {"filled_shells": {"C 2p": {"electrons_per_atom": 2.8, "centre_eV": -4.63, "lower_mark_eV": -8.9, "upper_mark_eV": -0.6}, "H 1s": {"electrons_per_atom": 0.7, "centre_eV": -5.31, "lower_mark_eV": -9.7, "upper_mark_eV": -3.0}, "O 2p": {"electrons_per_atom": 4.6, "centre_eV": -3.45, "lower_mark_eV": -6.5, "upper_mark_eV": -0.1}, "S 3p": {"electrons_per_atom": 3.6, "centre_eV": -3.11, "lower_mark_eV": -7.0, "upper_mark_eV": -0.6}}, "shares_within_0.3_eV_of_the_valence_band_top_percent": {"C 2p": 49, "O 2p": 40, "S 3p": 4, "H 1s": 2, "the rest": 4}, "shares_within_0.3_eV_of_the_conduction_band_bottom_percent": {"C 2p": 57, "O 2p": 31, "S 3p": 8, "H 1s": 1, "the rest": 3}, "shares_of_the_highest_filled_state_percent": {"O 2p": 67, "C 2p": 24, "H 1s": 1, "S 3p": 1, "the rest": 7}, "shares_of_the_lowest_empty_state_percent": {"C 2p": 56, "O 2p": 31, "S 3p": 9, "H 1s": 2, "the rest": 3}}, "ground_state": {"method": "r²SCAN+rVV10", "program": "our DFT code", "energy_above_hull_meV_per_atom": 209, "magnetic_order": "none"}, "notes_on_the_results": {"notes": ["The remaining notes are on the crystal's structure and ground state.", "Its volume ends 9% smaller than in the measured structure from which it began. The calculation leaves out thermal and zero-point expansion.", "In our tests on crystals of molecules, so narrow a gap in r²SCAN+rVV10 was typically 25 to 40% narrower than HSE06's, which may itself be too narrow."]}, "run_times": {"this_property": ["Our DFT code, r²SCAN+rVV10 single point with density of states (52 atoms, 45 k-points, 330-point k-mesh for the density of states): 69 s on 16 vCPUs (AMD EPYC)."]}}